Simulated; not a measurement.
{"formula": "Na3Sr2F7", "space_group": "I4/mmm", "property": "band gap", "method": {"name": "HSE06, without phonons or spin–orbit coupling, but for the values that name the coupling", "program": "dft"}, "notes": ["Coordinates of k are in the reciprocal axes of the conventional cell."], "values": {"band_gap_eV": 6.01, "gap_type": "indirect", "valence_top_at": "zone-boundary point k = (0.5, 0.5, 0)", "conduction_bottom_at": "Γ", "least_direct_gap_eV": 6.06, "least_direct_gap_at": "Γ", "band_gap_with_spin_orbit_eV": 6.01}, "structure": {"cell": {"a": 4.691, "c": 21.413}, "sites": [["Na", "2a", 0, 0, 0], ["Na", "4e", 0, 0, 0.1848], ["Sr", "4e", 0, 0, 0.3894], ["F", "2b", 0, 0, 0.5], ["F", "4e", 0, 0, 0.282], ["F", "8g", 0, 0.5, 0.1064]], "relaxed_in": "r²SCAN", "starting_structure": "a guess, made by putting other elements into a known structure and scaling its cell"}, "ground_state": {"method": "r²SCAN", "program": "dft", "energy_above_hull_meV_per_atom": 349, "band_gap_eV": 4.85, "magnetic_order": "none"}, "notes_on_the_results": {"notes": ["Spin–orbit coupling doesn't change the gap in r²SCAN on this structure, and so is taken not to change HSE06's."], "on_the_method": {"known_error": "In our tests on 19 halides to which it gave over 6 eV, HSE06 was 2 eV narrower than the measured gap on average."}}, "run_times": {"this_property": ["HSE06 single point with band energies (12 atoms, 25 k-points, bands at 4 k-points): 14 s on 16 vCPUs (Intel Xeon).", "r²SCAN+SOC single point with band energies (12 atoms, 75 k-points, with a search for the band edges over many further k-points): 9 s on 16 vCPUs (Intel Xeon).", "Together these used 6.1 vCPU-minutes.", "Of these, the runs added for a study of the band edges with spin–orbit coupling (methods run: r²SCAN+SOC) used 2.4 vCPU-minutes.", "A calculation may also rest on runs that weren't added for it."]}}